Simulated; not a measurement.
{"series": "Rh(EtCp)* + O* → Rh* + cyclo[C(CH2CH3)(O)CHCHCHCH]* (EtCp is ethylcyclopentadienyl, C7H9), on the clean faces of conductors", "what_changes": "the face", "about": "These values are gathered from the members' own records, and the series may have further members that aren't given here. A pair of members is compared in the methods that have both. The methods disagree on it if two put it in opposite orders, each by more than any stated margin, and it's otherwise too close to tell if one is within that margin. Signs are counted likewise. A percentage is null where the mean size is within the margin. Agreement between methods doesn't show that they're right.", "quantities": [{"quantity": "the reaction's energy, in eV", "methods_and_checks": ["Plane-wave PAW DFT. rev-vdW-DF2 made the structures and vibrations, from starts that learned potentials proposed, and r²SCAN+rVV10, optB88-vdW and RPBE are single points on those structures. optB88-vdW is close kin to rev-vdW-DF2, so their agreement shows little, and RPBE has no dispersion, so it binds large fragments too weakly. A star marks what is adsorbed. Each fragment is alone in its cell on a clean face, where a film that grows is crowded and rough. Energies are electronic, with no zero-point energy unless they say so. Against 9 binding energies of H, O and small molecules on Ru, Rh and Ir, derived from measurements, the mean absolute error was 0.33 eV (29% of the mean size) in rev-vdW-DF2, 0.49 (43%) in r²SCAN+rVV10, 0.33 (29%) in optB88-vdW and 0.29 (25%) in RPBE. In rev-vdW-DF2, all of them were too strong. RPBE's error is mostly that of NH₃ and two alkanes, which it binds too weakly or not at all. In rev-vdW-DF2, 7 differences between them of over 0.2 eV (0.61 on average) were 25% off, and 100% had the right sign. So rev-vdW-DF2 missed our pass mark (0.2 eV and 25%, with differences under 50% off and 85% right in sign). Trends between faces are barely tested. No measured case had a halogen, a precursor or a large ligand, or was on Mo or a compound. In all 26 whole reactions that were checked against tabulated enthalpies (of metal halides, carbonyls and RuO₄), all four methods put the way from the gaseous precursor to the film too far uphill, by a mean 1.6 to 1.9 eV a molecule (47% to 57% of the mean size). Their spread doesn't show this error, and how it's shared among the steps is unknown."], "members": [{"member": "Rh(111)", "rev-vdW-DF2": 1.19, "r²SCAN+rVV10": 1.28, "optB88-vdW": 1.25, "RPBE": 1.65}, {"member": "Rh(211)", "note": "Rh(EtCp)* has a ring that lies on the slab, and holds its Rh by only one carbon, so it's well on the way to splitting.", "rev-vdW-DF2": 1.08, "r²SCAN+rVV10": 1.14, "optB88-vdW": 1.09, "RPBE": 1.2}], "agreement": {"margin": 0.05, "all methods but RPBE": {"on_each_member's_sign": {"agree": 2, "disagree": 0}, "on_each_pair's_order": {"agree": 1, "disagree": 0}}, "all methods": {"on_each_member's_sign": {"agree": 2, "disagree": 0}, "on_each_pair's_order": {"agree": 1, "disagree": 0}}, "r²SCAN+rVV10 against rev-vdW-DF2": {"on_each_member's_sign": {"agree": 2, "disagree": 0}, "on_each_pair's_order": {"agree": 1, "disagree": 0}, "mean_difference": 0.075, "mean_absolute_difference_as_percent_of_the_mean_size": 6.6, "mean_absolute_difference_in_changes_between_members_as_percent_of_their_mean_size": 27.3}, "optB88-vdW against rev-vdW-DF2": {"on_each_member's_sign": {"agree": 2, "disagree": 0}, "on_each_pair's_order": {"agree": 1, "disagree": 0}, "mean_difference": 0.035, "mean_absolute_difference_as_percent_of_the_mean_size": 3.1, "mean_absolute_difference_in_changes_between_members_as_percent_of_their_mean_size": 45.5}, "RPBE against rev-vdW-DF2": {"on_each_member's_sign": {"agree": 2, "disagree": 0}, "on_each_pair's_order": {"agree": 1, "disagree": 0}, "mean_difference": 0.29, "mean_absolute_difference_as_percent_of_the_mean_size": 25.6, "mean_absolute_difference_in_changes_between_members_as_percent_of_their_mean_size": 309.1}}}, {"quantity": "the barrier, as the rise from the reactants to the highest of them, the top and the products, in eV", "methods_and_checks": ["Plane-wave PAW DFT. rev-vdW-DF2 made the structures and vibrations, from starts that learned potentials proposed, and r²SCAN+rVV10, optB88-vdW and RPBE are single points on those structures. optB88-vdW is close kin to rev-vdW-DF2, so their agreement shows little, and RPBE has no dispersion, so it binds large fragments too weakly. A star marks what is adsorbed. Each fragment is alone in its cell on a clean face, where a film that grows is crowded and rough. Energies are electronic, with no zero-point energy unless they say so. Against 15 barriers of small molecules on Ru, Rh, Ir and NiAl, derived from measurements (three are those of functionals that match molecular beams, one of them RPBE), the mean absolute error was 0.41 eV (46% of the mean size) in rev-vdW-DF2, 0.50 (55%) in r²SCAN+rVV10, 0.35 (39%) in optB88-vdW and 0.16 (18%) in RPBE. On average rev-vdW-DF2 put the 7 from the gas 0.56 eV (77%) too low, the 5 splittings on the surface 0.29 eV (31%) too low and the 3 recombinations 0.28 eV (22%) too high. In rev-vdW-DF2, 29 differences between them of over 0.2 eV (0.87 on average) were 58% off, and 86% had the right sign. So rev-vdW-DF2 missed our pass mark (0.2 eV and 25%, with differences under 50% off and 85% right in sign). RPBE met it. Trends between faces are barely tested. No measured case had a halogen, a precursor or a large ligand, or was on Mo or a silicide. In all 26 whole reactions that were checked against tabulated enthalpies (of metal halides, carbonyls and RuO₄), all four methods put the way from the gaseous precursor to the film too far uphill, by a mean 1.6 to 1.9 eV a molecule (47% to 57% of the mean size). Their spread doesn't show this error, and how it's shared among the steps is unknown."], "members": [{"member": "Rh(111)", "rev-vdW-DF2": 1.81, "r²SCAN+rVV10": 1.92, "optB88-vdW": 1.82, "RPBE": 2.34}, {"member": "Rh(211)", "note": "Rh(EtCp)* has a ring that lies on the slab, and holds its Rh by only one carbon, so it's well on the way to splitting. ", "rev-vdW-DF2": 2.08, "r²SCAN+rVV10": 2.18, "optB88-vdW": 2.14, "RPBE": 2.2}], "agreement": {"margin": 0.05, "all methods but RPBE": {"on_each_member's_sign": {"agree": 2, "disagree": 0}, "on_each_pair's_order": {"agree": 1, "disagree": 0}}, "all methods": {"on_each_member's_sign": {"agree": 2, "disagree": 0}, "on_each_pair's_order": {"agree": 0, "disagree": 1}}, "r²SCAN+rVV10 against rev-vdW-DF2": {"on_each_member's_sign": {"agree": 2, "disagree": 0}, "on_each_pair's_order": {"agree": 1, "disagree": 0}, "mean_difference": 0.105, "mean_absolute_difference_as_percent_of_the_mean_size": 5.4, "mean_absolute_difference_in_changes_between_members_as_percent_of_their_mean_size": 3.7}, "optB88-vdW against rev-vdW-DF2": {"on_each_member's_sign": {"agree": 2, "disagree": 0}, "on_each_pair's_order": {"agree": 1, "disagree": 0}, "mean_difference": 0.035, "mean_absolute_difference_as_percent_of_the_mean_size": 1.8, "mean_absolute_difference_in_changes_between_members_as_percent_of_their_mean_size": 18.5}, "RPBE against rev-vdW-DF2": {"on_each_member's_sign": {"agree": 2, "disagree": 0}, "on_each_pair's_order": {"agree": 0, "disagree": 1}, "mean_difference": 0.325, "mean_absolute_difference_as_percent_of_the_mean_size": 16.7, "mean_absolute_difference_in_changes_between_members_as_percent_of_their_mean_size": 151.9}}}]}